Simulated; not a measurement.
{"formula": "Cu2InBSe4", "space_group": "I-4", "property": "point defect", "of": {"defect": "Be on B's site"}, "method": {"name": "HSE06 supercell at one k-point, with the atoms held where r²SCAN left them after a search in PBEsol, and corrected for its size", "program": "VASP 6.6.1, with our DFT code for the band gap and the permittivities, our DFT code for the step to the valence-band top, and pydefect 0.10.1 for the correction", "known_error": "Only two deep acceptors' levels were checked, which were 0.06 and 0.13 eV deeper than measured. Any check of this hybrid's levels against measurement, here or in the notes, used r²SCAN's step from the supercell's highest filled level to the valence-band top. None was repeated with the hybrid's own step, which is used here. That step is calculated in our DFT code, and is taken to be the same in VASP."}, "notes": ["Charges from +1 to −1 were calculated, in a supercell of 48 atoms whose images lie 10.3 Å apart. There, at one mean-value k-point, away from Γ, VASP relaxed eight defect structures with PBEsol, and then, with r²SCAN, the best at each charge that the defect held. A relaxation stops, often at its first step in the second functional, once it is predicted to gain under 4 meV more in the first or 8 meV in the second, and that gain is counted. One that runs out of steps may have up to 50 meV left. The size correction (after Kumagai and Oba) uses a static permittivity of 11.8.", "Only the nearest neighbours are listed, so longer bonds may be left out.", "The remaining notes are on the crystal's structure and ground state.", "r²SCAN puts Cu's and Ag's filled d levels too high, so such a compound's gap is typically 0.6 to 1.1 eV too narrow, and can close."], "caution": "Some of these results are doubtful; see the notes after them.", "structure": {"cell": {"a": 5.515, "c": 10.827}, "sites": [["Cu", "2a", 0, 0, 0], ["Cu", "2c", 0, 0.5, 0.25], ["In", "2b", 0, 0, 0.5], ["B", "2d", 0, 0.5, 0.75], ["Se", "8g", 0.2059, 0.2615, 0.8579]], "relaxed_in": "r²SCAN", "starting_structure": "a calculated one from the Open Quantum Materials Database"}, "values": {"host_band_gap_eV": 1.72, "stable_charges": [0, -1], "transition_levels": [{"charges": "0/-1", "above_valence_band_eV": null, "below_conduction_band_eV": null}]}, "ground_state": {"method": "r²SCAN", "program": "our DFT code", "energy_above_hull_meV_per_atom": 51, "magnetic_order": "none"}, "notes_on_the_results": {"notes": ["VASP then ran HSE06 on three of the defect's structures and on the perfect cell, with the atoms held. Those are the states that were stable in r²SCAN or might become so, and the hybrid hasn't tested any other charge. The valence-band top is the perfect cell's highest level, moved by HSE06's own step from its k-point to the true top, and the gap of 1.7 eV is HSE06's by our DFT code. The step from the perfect cell's highest filled level to the valence-band top is 0.19 eV, by two HSE06 runs in our DFT code on r²SCAN's structures: the perfect supercell at its one k-point, and the crystal's own cell on a k-mesh. Having only one k-point shifts that level, usually downwards through the exact exchange, and counting the step from it cancels that error.", "A carrier is widely spread in the hybrid. In so small a cell its exchange with itself and the size correction then make its level too deep, so that isn't settled. In our tests such acceptors came out 0.15 to 0.35 eV deeper than measured.", "As the Fermi level rises through the gap, the defect's charge goes from 0 to −1. (0/−1) isn't settled, and came out 0.20 eV above the valence-band top and 1.51 eV below the conduction-band bottom. No positive state was found to be stable in the gap (though the crossing (+1/0) lies only 0.06 eV inside the valence band).", "At a charge of −1, it has 4 Se at 2.22 Å, where B had 4 Se at 2.09 Å. At a charge of 0, with one unpaired electron, it has 4 Se at 2.23 Å, where B had 4 Se at 2.09 Å.", "At a charge of 0 a carrier has a wide orbital, which in so small a cell gains up to 0.13 eV too much by exchange with itself, so it may be bound that much less."]}, "run_times": {"this_property": ["Our DFT code, r²SCAN single point (8 atoms, 4×4×4 k-mesh): 8 s on 4 vCPUs (AMD EPYC).", "Our DFT code, HSE06 single point with band energies (8 atoms, 5×5×5 k-mesh, bands at 2 k-points): 72 s on 16 vCPUs (AMD EPYC).", "Our DFT code, r²SCAN single point with band energies (8 atoms, 128 k-points, bands at 4 k-points): 11 s on 4 vCPUs (AMD EPYC).", "Our DFT code, r²SCAN DFPT Γ-point phonons, permittivity and Born charges with their ground state (8 atoms, 128 k-points, 432-point k-mesh for the density and further k-points of its own for the field's response): 2.2 min on 16 vCPUs (AMD EPYC).", "pydefect, finite-size charge corrections, 10 runs: 2 to 3 s each on 4 vCPUs, summing to 22 s.", "Our DFT code, HSE06 single point of the perfect supercell for the step to the valence-band top (48 atoms, 1 k-point): 36 s on 16 vCPUs (Intel Xeon).", "Our DFT code, HSE06 single point with band edges for the step to the valence-band top (8 atoms, 125 k-points): 37 s on 16 vCPUs (Intel Xeon).", "Its runs, timed or not, include those on the perfect crystal, and the semilocal search for the defect's structures."]}}